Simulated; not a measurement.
{"fragment": "BH3", "formula": "BH3", "covered_by": "acac*, 5 in the cell, or 3.1 a nm²", "abbreviations": {"acac": "acetylacetonate, C5H7O2"}, "face": "Ir(111)", "about": "Part of a network of reactions for the thermal atomic layer deposition of Ir on itself. The slab was cut from the crystal at rev-vdW-DF2's lattice (a = 3.859 Å), and is 11.1 Å thick, with its lowest 67% of atoms held. In rev-vdW-DF2's tests of this slab with Cl, CO and an adatom, a finer k-mesh than the energies' moved an energy of adsorption by up to 0.02 eV (1.0%), a wider cell (where the site was the same) by 0.05 eV (2.3%), and more held layers by 0.06 eV (2.9%), where the percentages are of those energies' mean size.", "method": "Plane-wave PAW DFT in our DFT code. rev-vdW-DF2 made the structures and vibrations, from starts that learned potentials proposed, and r²SCAN+rVV10, optB88-vdW and RPBE are single points on those structures. optB88-vdW is close kin to rev-vdW-DF2, so their agreement shows little. RPBE has no dispersion, so it binds large fragments too weakly, to the slab and to each other. A star marks what is adsorbed. Energies are electronic, with no zero-point energy unless they say so. PET-MAD ran with D3 dispersion. The slab is Ir150, with its lowest 100 atoms held, in a cell of 1.61 nm² by 30 Å, with a dipole correction. Its k-mesh is 2×2 shifted for structures and 3×3 shifted for energies, which are extrapolated from a Gaussian smearing of 0.2 eV. Each energy had a search for lower electronic states. rev-vdW-DF2's also tested for a magnet, and the other methods have spin only where it found one. In a bond or a structure the slab's atoms are marked (s) and the layer's (l), and z is from the slab's highest atom under the layer alone. Atoms count as bonded within 1.22 times the sum of their covalent radii plus 0.1 Å, and hollows of different stacking aren't told apart. Wavenumbers are with the slab held still, so by the reduced mass the stretch of a bond to one of its atoms is too low, by up to about half where that atom is much the lighter. The layer is held still too, so the stretch of a heavy atom's bond to one of its light atoms can be several times too low. The layer's copies are spectators, and whatever the equation names is added to them. Every structure has that same count, which stay whole on the slab but are arranged anew, and its energy is taken against the layer alone, as its own search arranged it, which needn't be the lowest way. What is added can squeeze the spectators into the rest of a small cell, which can cost more than on a wide face at this coverage. Only a metal atom that is added, bare or in a complex, may bond to spectators, and not if one of its ligands is their like. Any other bond to one counts as another species, and so as another step. Whether such a layer would form, or last at a process's temperature, isn't tested here.", "the_layer_alone_in_rev-vdW-DF2": {"copies_by_their_bonds": {"C to 1 Ir; O to 1 Ir (×2)": 3, "C to 1 Ir (×2); O to 1 Ir (×2)": 2}}, "known_errors": ["Against 9 binding energies of H, O and small molecules on Ru, Rh and Ir, derived from measurements, the mean absolute error was 0.33 eV (29% of the mean size) in rev-vdW-DF2, 0.49 (43%) in r²SCAN+rVV10, 0.33 (29%) in optB88-vdW and 0.29 (25%) in RPBE. In rev-vdW-DF2, all of them were too strong. RPBE's error is mostly that of NH₃ and two alkanes, which it binds too weakly or not at all. In rev-vdW-DF2, 7 differences between them of over 0.2 eV (0.61 on average) were 25% off, and 100% had the right sign. So rev-vdW-DF2 missed our pass mark (0.2 eV and 25%, with differences under 50% off and 85% right in sign). Trends between faces are barely tested. No measured case had a halogen, a precursor or a large ligand, or was on Mo or a compound.", "That check is of clean faces. Among spectators only two values were checked, water's binding among O on Ru and CO's barrier to burning among O on Rh (with 0.44 of a layer, against the measured 0.5), and the mean absolute error was 0.18 eV (20% of the mean size) in rev-vdW-DF2, 0.33 (37%) in r²SCAN+rVV10, 0.18 (21%) in optB88-vdW and 0.27 (30%) in RPBE. These are too few for a pass.", "A lower arrangement may exist. A fragment that is no step's reactant has seldom had such a start.", "Of 161 random states and tops on covered faces, a search twice as long from another seed found one lower by over 0.1 eV for 29 (18%), by 1.12 eV at most, and only a higher one for 25. It found one for 1 of the 2 that had none.", "In 14 random cases with no spin in the narrower cells, VASP's r²SCAN+rVV10 gave the saddles' heights over their two ends within 0.008 eV of this program's on average (1.0% of their mean size), and 0.04 eV at worst."], "search": "The learned potential PET-MAD relaxed 73 starts, and then 32 changes to the lowest. Some were set aside, as it broke up (24 starts); a spectator broke up (3 starts); two spectators came within bonding distance (1 start). Another learned potential relaxed the lowest again. DFT relaxed 4 of the proposed structures.", "reaction": "BH3(g) → BH3*", "its_energy_eV": {"covered": {"rev-vdW-DF2": -2.42, "r²SCAN+rVV10": -2.78, "optB88-vdW": -2.17, "RPBE": -1.76, "range": "1.02 eV, 45% of their mean size (0.61 eV without RPBE)", "signs": "agree"}, "clean": {"rev-vdW-DF2": -2.78, "r²SCAN+rVV10": -3.21, "optB88-vdW": -2.49, "RPBE": -2.15}}, "rise_from_the_clean_face_eV": {"rev-vdW-DF2": 0.36, "r²SCAN+rVV10": 0.43, "optB88-vdW": 0.32, "RPBE": 0.39, "range": "0.11 eV, 29% of their mean size (0.11 eV without RPBE)", "signs": "agree"}, "in_rev-vdW-DF2": {"bonded": "B to 3 Ir; H to 1 Ir (×3)", "bonded_on_the_clean_face": "B to 3 Ir; H to 1 Ir (×3)", "bonds_to_the_slab_Å": {"B1–Ir(s)": [2.12, 2.13, 2.16], "H2–Ir(s)": [1.88], "H3–Ir(s)": [1.8], "H4–Ir(s)": [1.84]}, "own_bonds_Å": {"B1–H2": 1.31, "B1–H3": 1.34, "B1–H4": 1.32}, "bader_charge_e": -0.04, "bader_charges_e": {"B1": 1.01, "H2": -0.37, "H3": -0.34, "H4": -0.34}, "work_function_eV": {"the_layer_alone": 3.24, "with_it": 3.33}, "wavenumbers_cm-1": "377 418 461 482 634 676 837 895 1158 1768 1832 1912", "to_the_nearest_spectators_Å": ["H2–H(l) 2.35", "H3–C(l) 2.37", "H4–C(l) 2.61"], "structure_Å": "B1 0.00 0.00 1.27; H2 1.02 -0.66 1.75; H3 -1.17 -0.54 1.64; H4 0.03 1.26 1.69; Ir(s) -1.44 -0.80 -0.12; Ir(s) 1.39 -0.86 -0.08; Ir(s) 0.00 1.60 -0.12; H(l) 2.86 0.21 2.91; C(l) -1.35 -2.72 2.56; C(l) -2.04 2.50 2.66"}, "notes": ["Some of the clean face's values are from a cell of another width."], "doubts": ["Some of these results are doubtful; see the notes after them."], "notes_on_the_results": {"doubts": ["In rev-vdW-DF2 2 of 4 starts of BH3* didn't stay as they were. The lowest of those became BH* + 2 H*, 0.29 eV below the given state, which may be short-lived."]}, "run_times": ["a search for a fragment's layers with the learned potential PET-MAD (276 atoms): 7,503 s on 16 vCPUs (AMD EPYC).", "anneals by molecular dynamics, and relaxations with a learned potential, and not DFT (220 atoms): 168 s on one shared H100.", "relaxations with a learned potential, and not DFT, 2 runs (220 to 224 atoms): 4 to 5 s each on one shared H100.", "rev-vdW-DF2 relaxation of a slab in our DFT code, 9 runs (220 to 224 atoms): 433 to 1,564 s each on 16 vCPUs (AMD EPYC, Intel Xeon).", "a run of our DFT code that needed more memory (220 atoms): 724 s on 32 vCPUs (AMD EPYC).", "rev-vdW-DF2 single point on a slab in our DFT code, with a search for lower electronic states (220 atoms): 925 s on 60 vCPUs (Intel Xeon).", "a search for a fragment's poses with the learned potential PET-MAD (154 atoms): 449 s on 16 vCPUs (Intel Xeon).", "a search for a fragment's poses among spectators with the learned potential PET-MAD (224 atoms): 1,730 s on 16 vCPUs (AMD EPYC).", "rev-vdW-DF2 single point on a slab in our DFT code, with a search for lower electronic states, 2 runs (220 to 224 atoms): 834 to 3,268 s each on 32 vCPUs (AMD EPYC, Intel Xeon).", "r²SCAN+rVV10 single point on a slab in our DFT code, with a search for lower electronic states, 2 runs (220 to 224 atoms): 532 to 630 s each on 32 vCPUs (AMD EPYC).", "optB88-vdW single point on a slab in our DFT code, with a search for lower electronic states, 2 runs (220 to 224 atoms): 176 to 193 s each on 32 vCPUs (AMD EPYC, Intel Xeon).", "RPBE single point on a slab in our DFT code, with a search for lower electronic states, 2 runs (220 to 224 atoms): 128 to 172 s each on 32 vCPUs (AMD EPYC).", "rev-vdW-DF2 single point on a slab in our DFT code, with a search for lower electronic states (220 atoms): 176 s on 16 vCPUs (AMD EPYC).", "rev-vdW-DF2 force constants of an adsorbate by finite differences in our DFT code (224 atoms): 2,505 s on 16 vCPUs (Intel Xeon)."]}